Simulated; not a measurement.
{"formula": "Ba2MgAs2", "space_group": "Cmc2_1", "property": "surface energy and band edges", "of": {"face": "(0 1 0)", "termination": "Ba, with As at 0.62 Å beneath it as cut"}, "method": {"name": "r²SCAN+rVV10 on a slab, with HSE06 for the band edges that are marked so", "program": "dft", "known_error": "In our tests on ten faces, ionisation energies were on average 0.4 eV off in HSE06 and 0.8 in r²SCAN, and up to 1.1 and 1.7 too low (MgO), and seven faces' affinities 0.3 and 0.4 eV off on average, and up to 0.9 and 1.2; the surface energy is untested."}, "notes": ["The cut breaks 10.7 Ba–As (3.32 Å) bonds per nm², for the two new faces together.", "The slab is bare and stoichiometric. A learned potential (PET-OMat) chose its cut and starting positions, from which r²SCAN+rVV10 relaxed it, with its middle held. A reconstruction may have been missed.", "The remaining notes are on the crystal's structure and ground state.", "The gap in r²SCAN+rVV10 is typically 20 to 30% too narrow, by our tests."], "values": {"surface_energy_J_per_m2": 0.77, "ionisation_energy_eV": 2.99, "electron_affinity_eV": 1.82, "ionisation_energy_hse06_eV": 3.13, "electron_affinity_hse06_eV": 1.67, "gap_at_face_eV": 1.17, "tensile_surface_stress_averaged_over_directions_N_per_m": -0.4, "outer_atoms_move_out_from_slab_middle_A": {"Ba": -0.25}}, "structure": {"cell": {"a": 4.58, "b": 17.3, "c": 8.138}, "sites": [["Ba", "4a", 0, 0.0422, 0], ["Ba", "4a", 0, 0.2037, 0.3275], ["Mg", "4a", 0, 0.4072, 0.1411], ["As", "4a", 0, 0.168, 0.7135], ["As", "4a", 0, 0.4437, 0.8031]], "relaxed_in": "r²SCAN+rVV10", "starting_structure": "a calculated one from the Open Quantum Materials Database", "slab": {"atoms": 30, "thickness_A": 26.0, "surface_cell": {"a": 4.58, "b": 8.14, "gamma": 90.0}}}, "ground_state": {"method": "r²SCAN+rVV10", "program": "dft", "energy_above_hull_meV_per_atom": 0, "magnetic_order": "none"}, "run_times": {"this_property": ["The learned potential PET-OMat, first guess at the structure, which DFT may not use (10 atoms): 12 s on 4 vCPUs (AMD EPYC).", "The learned potential PET-OMat, screening and relaxations of candidate slabs, 3 runs (at most 128 atoms): from 38 s (1 face) to 2.9 min (14 faces) on 16 vCPUs, summing to 4.3 min.", "r²SCAN+rVV10 relaxation in a fixed cell, 6 runs (cell with vacuum): from 17 s (20 atoms, 8 k-points, 5 steps) to 1.7 min (80 atoms, 6 k-points, 5 steps) on 16 vCPUs (AMD EPYC), summing to 4.1 min.", "r²SCAN+rVV10 single point, 7 runs (cell with vacuum): from 12 s (30 atoms, 4 k-points) to 74 s (80 atoms, 8 k-points) on 16 vCPUs (AMD EPYC), summing to 3.5 min.", "r²SCAN+rVV10 single point, 5 runs: from 11 s (10 atoms, 45 k-points) to 36 s (20 atoms, 15 k-points, cell with vacuum) on 4 vCPUs (AMD EPYC), summing to 1.7 min.", "r²SCAN+rVV10 single point with band energies, 3 runs (cell with vacuum): from 40 s (30 atoms, 15 k-points, bands at 22 k-points) to 4.0 min (80 atoms, 8 k-points, bands at 14 k-points) on 16 vCPUs (AMD EPYC), summing to 5.8 min.", "r²SCAN+rVV10 single point with band energies, 2 runs (10 atoms, bands at 1 k-point): 10 s (48 k-points) and 11 s (36 k-points) on 4 vCPUs (AMD EPYC).", "HSE06 single point with band energies (10 atoms, 48 k-points, bands at 2 k-points): 43 s on 16 vCPUs (AMD EPYC).", "HSE06 single point, 3 runs (cell with vacuum): from 47 s (20 atoms, 6 k-points) to 1.7 min (50 atoms, 2 k-points) on 16 vCPUs (AMD EPYC), summing to 3.4 min.", "Together these used 6.0 vCPU-hours.", "These runs were for 3 cuts of its faces together."]}}